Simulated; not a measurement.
{"formula": "Sc2CrAlC", "space_group": "P4/mmm", "property": "electric field gradients and quadrupole couplings", "method": {"name": "r²SCAN", "program": "dft", "known_error": "In our tests on 74 crystals, none a known magnet or with a U, 83 quadrupole couplings lay typically 10% from the measured ones, but small ones can be far off, and in four salts with nearly degenerate d orbitals Fe's Mössbauer splittings were mostly 1.6 to 3 times too large."}, "notes": ["The gradients are for atoms at rest. Vzz is the tensor's principal value of largest size. A coupling is the size of eQVzz/h, for the isotope's tabulated quadrupole moment Q (Stone, IAEA, INDC(NDS)-0833, 2021).", "The gradients are those of the magnetic state, whose order, uneven filling of the orbitals or slight distortion can give a site a gradient or an asymmetry that the structure's symmetry forbids. Where it makes a site's atoms differ, the largest is given. An NQR line leaves out the hyperfine field of that order, which would split it.", "The remaining notes are on the crystal's structure and ground state.", "r²SCAN puts the magnetic metals Cr, Fe and Co too low in energy beside many of their compounds, so one that has been made can seem unstable, most of all where that element is among its competing phases.", "r²SCAN can give a metal moments that are too large, or that the real one lacks, and can choose the wrong order."], "caution": "Some of these results are doubtful; see the notes after them.", "values": {"sites": {"Sc": {"Vzz_1e21_V_per_m2": -8.59, "asymmetry": 0.22, "isotope": "45Sc", "quadrupole_coupling_size_MHz": 45.7, "highest_NQR_line_MHz": 9.75}, "Cr": {"Vzz_1e21_V_per_m2": -14.0, "asymmetry": 0.0, "isotope": "53Cr", "quadrupole_coupling_size_MHz": 50.7, "highest_NQR_line_MHz": 25.4}, "Al": {"Vzz_1e21_V_per_m2": -0.56, "asymmetry": 0.0, "Vzz_axis": "along c", "isotope": "27Al", "quadrupole_coupling_size_MHz": 1.99, "highest_NQR_line_MHz": 0.598}, "C": {"Vzz_1e21_V_per_m2": -1.17, "asymmetry": 0.0}}}, "structure": {"cell": {"a": 4.504, "c": 3.975}, "sites": [["Sc", "2e", 0, 0.5, 0.5], ["Cr", "1a", 0, 0, 0], ["Al", "1c", 0.5, 0.5, 0], ["C", "1b", 0, 0, 0.5]], "relaxed_in": "r²SCAN", "starting_structure": "a calculated one from the Alexandria database"}, "ground_state": {"method": "r²SCAN", "program": "dft", "energy_above_hull_meV_per_atom": 72, "magnetic_order": "antiferromagnetic"}, "notes_on_the_results": {"notes": ["By Löwdin's projections, Al's p orbital along the axis of Vzz holds 0.91 electrons, and the two across it 0.90 each on average. These counts move charge from anions to cations, so they compare only between sites with like neighbours, and to about 0.03 electron. In our tests an imbalance of under 0.2 electron followed the gradient poorly.", "At Sc, Cr and C, a coarser mesh of k-points may change the gradient by up to a quarter, or by 0.04 × 10²¹ V/m² where it is small."]}, "run_times": {"this_property": ["r²SCAN single point with electric field gradients, 2 runs (10 atoms, spin-polarised): 20 s (1,152 k-points) and 31 s (14×14×14 k-mesh) on 16 vCPUs (AMD EPYC).", "r²SCAN single point (10 atoms, 8×8×8 k-mesh, spin-polarised): 71 s on 4 vCPUs (Intel Xeon).", "Together these used 18 vCPU-minutes."]}}